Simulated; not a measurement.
{"formula": "CmSiS3", "space_group": "P2_1/c", "property": "band gap", "method": {"name": "HSE06, without phonons or spin–orbit coupling, but for the values that name the coupling", "program": "dft", "known_error": "We have no test on such magnets, and in our tests on four magnetic dioxides of actinides HSE06 missed the measured gap by 0.3 eV on average."}, "notes": ["The least direct gap is taken within one spin.", "That is with the moments along c, and is only an estimate, since a magnet's band edges may be other states in the two methods.", "Coordinates of k are in the reciprocal axes of the conventional cell.", "The remaining notes are on the crystal's structure and ground state.", "Nearly all the compounds of Cm from which the hull is built are copies of like elements' compounds, so a missing competing phase is likelier than usual.", "r²SCAN can choose the wrong magnetic order, or give one to a crystal that really has none."], "caution": "The crystal's structure or ground state is in some doubt; see the notes after the results.", "structure": {"cell": {"a": 6.568, "b": 7.37, "c": 10.994, "beta": 123.88}, "sites": [["Cm", "4e", 0.2124, 0.1262, 0.253], ["Si", "4e", 0.147, 0.6045, 0.0677], ["S", "4e", 0.0665, 0.1802, 0.9282], ["S", "4e", 0.2871, 0.6868, 0.9434], ["S", "4e", 0.4124, 0.0175, 0.7689]], "relaxed_in": "r²SCAN", "starting_structure": "a guess, made by putting other elements into another crystal's structure, with its cell estimated from like compounds, by learned potentials and a fit to DFT's volumes"}, "values": {"band_gap_eV": 3.0, "gap_type": "indirect", "valence_top_at": "Γ", "conduction_bottom_at": "zone-boundary point k = (0.5, 0, −0.5)", "least_direct_gap_eV": 3.23, "least_direct_gap_at": "zone-boundary point k = (0.5, 0, −0.5)", "band_gap_with_spin_orbit_eV": 2.81}, "ground_state": {"method": "r²SCAN", "program": "dft", "energy_above_hull_meV_per_atom": 20, "band_gap_eV": 2.05, "band_gap_with_spin_orbit_eV": 1.87, "magnetic_order": "ferromagnetic", "kind_of_order_is_decided_in_this_method": false}, "notes_on_the_results": {"notes": ["Both edges belong to the majority spin.", "The gap with spin–orbit coupling is HSE06's, less the 0.19 eV that the coupling takes from the gap in r²SCAN on this structure.", "The remaining notes are on the crystal's structure and ground state.", "The magnetic order is undecided, since the lowest states are too close to rank with confidence.", "The gap depends on the order: in r²SCAN and on the same k-points, another state, with opposed spins and no net moment, has a gap that is 0.12 eV wider."]}, "run_times": {"this_property": ["HSE06 single point with band energies (20 atoms, 24 k-points, bands at 5 k-points, spin-polarised): 6.9 min on 16 vCPUs (Intel Xeon)."]}}